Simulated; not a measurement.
{"formula": "Ti3PtAl2C", "space_group": "Fd-3m", "property": "relaxed structure and formation energy", "method": {"name": "r²SCAN", "program": "dft", "known_error": "On alloys and other crystals with few anions or none in our tests, it missed measured formation enthalpies by 0.05 eV per atom and volumes by 1.5% on average. Its competing phases and elements may have used any of our builds. Put on one zero, their energies agreed within 0.13 meV per atom in nine of ten, but about one magnetic run in fifty ended in another state."}, "notes": ["A learned potential took the relaxation's first steps, and DFT finished it. No distortion of lower symmetry was looked for, except any that an order of spins or orbitals brings, so the crystal may be unstable against one.", "The values with spin–orbit coupling rest on a further run, with no atom moved. All the others leave it out.", "The hull is built from a list of measured and predicted phases of these elements, in the same method. Most of those were relaxed by a learned potential and then loosely by DFT, which in a few left the potential's cell as it was.", "In our tests the cohesive energies of 22 transition metals missed by 0.4 eV per atom on average, and a compound carries its elements' errors in proportion.", "The states at the Fermi level are averaged over about 0.1 eV.", "Our list of phases has no other structure of this formula, so none was compared."], "caution": "Some of these results are doubtful; see the notes after them.", "values": {"formation_energy_eV_per_atom": -0.955, "energy_above_hull_meV_per_atom": 0, "cohesive_energy_eV_per_atom": 5.89, "band_gap_eV": 0.0, "states_at_fermi_level_per_eV_per_atom": 0.85, "unenhanced_sommerfeld_coefficient_mJ_per_K2_per_mol_of_atoms": 1.99, "density_g_per_cm3": 6.88, "volume_Å3_per_atom": 13.96, "magnetic_order": "none", "formation_energy_with_spin_orbit_eV_per_atom": -0.959, "band_gap_with_spin_orbit_eV": 0.0, "states_at_fermi_level_with_spin_orbit_per_eV_per_atom": 0.68, "dimensions_of_bonding": 3, "is_polar": false, "nearest_neighbours_Å": {"Ti–C": 2.17, "Pt–Al": 2.52}, "neighbours": {"Ti": "2 C at 2.17 Å (143° apart), 4 Al (2 at 2.72 and 2 at 3.01 Å), 2 Pt at 3.01 Å and 8 Ti (4 at 3.03 and 4 at 3.09 Å)", "Pt": "6 Al at 2.52 Å and 6 Ti at 3.01 Å [icosahedron]", "Al": "3 Pt at 2.52 Å, 6 Ti (3 at 2.72 and 3 at 3.01 Å) and 3 Al at 2.79 Å", "C": "6 Ti at 2.17 Å [CTi₆ octahedron]"}, "lowest_mixture_of_other_formulas": [{"formula": "Ti2AlC", "space_group": "P6_3/mmc", "share_of_atoms": 0.571, "formation_energy_eV_per_atom": -0.792, "structure_is_from": "the Materials Project"}, {"formula": "TiPtAl", "space_group": "P-62c", "share_of_atoms": 0.429, "formation_energy_eV_per_atom": -0.994, "structure_is_by_analogy": true}], "energy_above_that_mixture_meV_per_atom": -77}, "structure": {"origin_choice": 2, "cell": {"a": 11.606}, "sites": [["Ti", "48f", 0.4401, 0.125, 0.125], ["Pt", "16c", 0, 0, 0], ["Al", "32e", 0.21, 0.21, 0.21], ["C", "16d", 0.5, 0.5, 0.5]], "relaxed_in": "r²SCAN", "before_relaxation": {"source": "a guess, made by putting other elements into another crystal's structure, and relaxing or resizing it with learned potentials", "space_group": "Fd-3m", "origin_choice": 2, "cell": {"a": 11.606}, "sites": [["Ti", "48f", 0.4396, 0.125, 0.125], ["Pt", "16c", 0, 0, 0], ["Al", "32e", 0.2097, 0.2097, 0.2097], ["C", "16d", 0.5, 0.5, 0.5]]}}, "notes_on_the_results": {"notes": ["The formation energy is relative to ω-Ti (lower in r²SCAN than its usual form), fcc Pt, fcc Al and graphite.", "The relaxed crystal is itself among the listed phases, one built by analogy with a form of Ti₃NiAl₂C.", "No lower state came from starting with parallel or opposed spins.", "Spin–orbit coupling's change in the states at the Fermi level is so large that it may come from a sharp peak in the density of states, and is then unreliable."]}, "run_times": {"relaxation_and_ground_state": ["The learned potential PET-MAD, first guess at the structure, which DFT may not use (28 atoms): 14 s on 4 vCPUs (AMD EPYC).", "r²SCAN single point, 5 runs (28 atoms): from 16 s (5×5×5 k-mesh, light settings) to 30 s (6×6×6 k-mesh) on 4 vCPUs, summing to 1.8 min.", "r²SCAN single point, 16 runs (spin-polarised, light settings): from 9 s (28 atoms, 5×5×5 k-mesh) to 81 s (56 atoms, 64 k-points) on 16 vCPUs, summing to 6.4 min.", "r²SCAN relaxation (28 atoms, 5×5×5 k-mesh, 6 steps): 15 s on 16 vCPUs (AMD EPYC).", "r²SCAN single point with band energies (28 atoms, 5×5×5 k-mesh, bands at 29 k-points): 11 s on 16 vCPUs (AMD EPYC).", "r²SCAN single point with density of states (28 atoms, 4×4×4 k-mesh, 8×8×8 k-mesh for the density of states): 13 s on 16 vCPUs (AMD EPYC).", "r²SCAN+SOC single point with density of states (28 atoms, 4×4×4 k-mesh, 8×8×8 k-mesh for the density of states): 24 s on 16 vCPUs (AMD EPYC).", "Together these used 2.1 vCPU-hours."]}}